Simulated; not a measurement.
{"formula": "BaO", "space_group": "Fm-3m", "property": "the optical frequencies, with the atoms that move in each", "method": {"name": "lattice dynamics at Γ, starting from the crystal as relaxed in revPBE+D3", "program": "our DFT code", "run_in": "revPBE+D3", "as_run": ["Our DFT code calculated the vibrations at Γ by perturbation theory in revPBE+D3, for the relaxed crystal."], "in_general": "The harmonic frequencies at the zone centre of the primitive cell are calculated in the ground state's own method and magnetic order, for a metal or an insulator. They leave out the longitudinal shift, anharmonicity and the rest of the zone, so they can't show that a crystal is stable. Against 15 or more crystals' measurements, r²SCAN's and HSE06's highest frequency was typically 2 or 3% off, more if soft. Our DFT code gives the force constants, or VASP the forces on displaced atoms, from which our own scripts take them. The scripts impose the crystal's symmetry and the acoustic sum rule, and find the modes."}, "notes": ["Our DFT code calculated the vibrations at Γ by perturbation theory in revPBE+D3, for the relaxed crystal."], "values": {"lowest_optical_vibration_at_Γ_in_cm⁻¹": 88, "highest_vibration_at_Γ_without_the_longitudinal_shift_in_cm⁻¹": 88}, "structure": {"cell": {"a": 5.541}, "sites": [["Ba", "4a", 0, 0, 0], ["O", "4b", 0.5, 0.5, 0.5]], "relaxed_in": "revPBE+D3", "starting_structure": "a measured one from the Crystallography Open Database"}, "notes_on_the_results": {"notes": ["Optical vibrations at Γ in cm⁻¹: 88 (×3). Its kinetic energy is 90% O and 10% Ba. In a polar crystal these are the transverse frequencies.", "Each element's frequency in cm⁻¹, if one of its atoms moved in every primitive cell, all in step, with the other atoms held, as a root mean square over sites and directions: Ba 28 and O 83. That leaves out the forces between an atom and its own copies, the nearest 3.9 Å away, so an atom that moved alone could be far faster. The root mean square of all the frequencies at Γ, with the three acoustic ones as zero, is 62 cm⁻¹."]}, "run_times": {"this_calculation": ["Our DFT code, revPBE+D3 DFPT Γ-point phonons with their ground state (2 atoms, 7×7×7 k-mesh): 17 s on 4 vCPUs (Intel Xeon)."]}}